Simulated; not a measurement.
{"formula": "Sr2CuRuO6", "space_group": "Cm", "property": "band gap", "method": {"name": "HSE06, without phonons or spin–orbit coupling", "program": "dft", "known_error": "In our tests on 44 magnetic insulators of 3d metals, HSE06 missed the measured gap, mostly an edge of absorption, by 0.7 eV on average, and was usually too wide."}, "notes": ["Whether the gap is direct is judged in the zone of the magnetic cell, which is twice as large as the crystal's primitive cell and folds its bands.", "The remaining notes are on the crystal's structure and ground state.", "r²SCAN binds monovalent Cu in oxides too weakly against divalent Cu and the metal, by about 0.1 eV for each Cu atom in our test against measurement. So it makes Cu₂O unstable against CuO and Cu, though the real one is stable.", "r²SCAN can choose the wrong magnetic order, or give one to a crystal that really has none."], "caution": "Some of these results are doubtful; see the notes after them.", "values": {"band_gap_eV": 1.35, "gap_type": "indirect", "least_direct_gap_eV": 1.42}, "structure": {"cell": {"a": 9.551, "b": 5.498, "c": 5.587, "beta": 125.78}, "sites": [["Sr", "2a", 0, 0, 0], ["Sr", "2a", 0.4987, 0, 0.5022], ["Cu", "2a", 0.7463, 0, 0.2571], ["Ru", "2a", 0.2442, 0, 0.7478], ["O", "2a", 0.0039, 0, 0.4482], ["O", "2a", 0.5001, 0, 0.0572], ["O", "4b", 0.2272, 0.2473, 0.9711], ["O", "4b", 0.2867, 0.2447, 0.5409]], "relaxed_in": "r²SCAN", "starting_structure": "a calculated one from the Open Quantum Materials Database"}, "ground_state": {"method": "r²SCAN", "program": "dft", "energy_above_hull_meV_per_atom": 31, "band_gap_eV": 0.33, "magnetic_order": "antiferromagnetic", "kind_of_order_is_decided_in_this_method": false}, "notes_on_the_results": {"notes": ["HSE06 can hold up moments and open a false gap in a compound of a 4d or 5d metal that is really a metal, as many ruthenates and molybdates are.", "The remaining notes are on the crystal's structure and ground state.", "The crystal's relaxation began in space group R-3 with 10 atoms in the primitive cell, and didn't keep that symmetry.", "The magnetic order is undecided, since the states that were compared may fill their orbitals differently.", "Against the structure on which the magnetic orders were first compared, the lowest one's relaxation strains the crystal by up to 1.1% and shifts atoms by up to 0.21 Å.", "The ground state leaves out spin–orbit coupling, which is strong on Ru, and can change or remove the moments, and with them the order and any gap."]}, "run_times": {"this_property": ["HSE06 single point with band energies (20 atoms, 32 k-points, bands at 4 k-points, spin-polarised): 68 s on 16 vCPUs (AMD EPYC)."]}}